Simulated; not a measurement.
{"formula": "CuMnVO4", "space_group": "Cmcm", "property": "effective masses", "method": {"name": "r²SCAN+U without spin–orbit coupling or phonons, as the bare bands' conductivity masses, averaged over each edge's carriers at 300 K", "program": "The DFT code and BoltzTraP2 26.3.1"}, "notes": ["A carrier's mass is the harmonic mean over directions.", "The distance to the next band is the least at one k-point, among the states within 0.1 eV of the edge.", "The moments are held in their order, which a real crystal may have lost at 300 K. Another order, even of nearly the same energy, can halve or double a heavy mass.", "These masses can depend strongly on the U, and with the same U two codes differed by a quarter in one of our tests. Real carriers in such a crystal may hop as small polarons, which are left out.", "The remaining notes are on the crystal's structure and ground state.", "r²SCAN binds monovalent Cu in oxides too weakly against divalent Cu and the metal, by about 0.1 eV for each Cu atom in our test against measurement. So it makes Cu₂O unstable against CuO and Cu, though the real one is stable.", "In our tests on oxides of divalent Mn or Ni, the gap in r²SCAN with a U was mostly too narrow, by up to 1.8 eV.", "r²SCAN+U can choose the wrong magnetic order, or give one to a crystal that really has none."], "caution": "Some of these results are doubtful; see the notes after them.", "structure": {"cell": {"a": 5.823, "b": 8.725, "c": 6.372}, "sites": [["Cu", "4c", 0, 0.3203, 0.25], ["Mn", "4a", 0, 0, 0], ["V", "4c", 0, 0.6394, 0.25], ["O", "8f", 0, 0.247, 0.5316], ["O", "8g", 0.2447, 0.5204, 0.25]], "relaxed_in": "r²SCAN+U (U = 1.7 eV on Mn and 1 eV on V)", "starting_structure": "a measured one from the Crystallography Open Database"}, "values": {"electron_mass_mₑ": 8.8, "electron_masses_by_direction_mₑ": {"along c": 4.8, "along a": 11, "along b": 23}, "electron_density_of_states_mass_mₑ": 10, "effective_density_of_conduction_states_at_300_K_per_cm3": 8e+20, "distance_to_the_next_conduction_band_of_its_spin_eV": 0.0, "hole_mass_mₑ": 2.3, "hole_masses_by_direction_mₑ": {"along c": 1.4, "along b": 2.3, "along a": 6.5}, "hole_density_of_states_mass_mₑ": 4.1, "effective_density_of_valence_states_at_300_K_per_cm3": 2.1e+20, "distance_to_the_next_valence_band_of_its_spin_eV": 0.0}, "ground_state": {"method": "r²SCAN+U", "program": "dft", "energy_above_hull_meV_per_atom": 25, "magnetic_order": "antiferromagnetic"}, "notes_on_the_results": {"notes": ["The gap of these bands, 1.25 eV, is well under HSE06's, 2.42, but HSE06 can overstate the gaps of such compounds, so either may be the nearer.", "The magnetic cell is twice as large as the crystal's primitive cell. That folds the bands, so the next band can be the same one, brought from another wavevector."], "on_the_method": {"known_error": "We have no test on magnets or on bands as narrow as its electrons', whose masses depend strongly on the functional and the U, and whose real carriers often hop as small polarons."}}, "run_times": {"this_property": ["r²SCAN+U single point with band energies, 7 runs (28 atoms, 120 k-points, spin-polarised): from 21 s (bands at 42 k-points) to 90 s (bands at 320 k-points) on 16 vCPUs (AMD EPYC), summing to 6.5 min.", "BoltzTraP2, band interpolation and Boltzmann transport (28 atoms, 24 bands, 759 irreducible k-points): 28 s on 4 vCPUs (AMD EPYC).", "Together these used 1.8 vCPU-hours."]}}